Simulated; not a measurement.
{"material": "amorphous Sc₀.₆Zr₀.₄O₁.₇ on monolayer MoS₂", "family": "amorphous insulators on monolayer channels", "design": {"channel": "MoS2", "host": "Sc", "guest": "Zr", "share": 0.4, "nitrogen": 0}, "what": "one cell of amorphous Sc₀.₆Zr₀.₄O₁.₇", "formula": "Sc24Zr16O68", "method": "Quenched from the melt with the learned potential PET-MAD, which also gave the vibrations, and relaxed with its cell in r²SCAN (our DFT code). The gap with vibrations is from one snapshot, so its difference from the gap at rest is noisy. A gap is at Γ. It passes over one filled level for every 20 anions, and up to as many empty ones that are spread over fewer than ten atoms. The optical permittivity is from r²SCAN in VASP.", "check_against_measurements": {"summary": "This method failed its check, against 20 barriers for holes by photoemission on MoS₂ and WS₂ of one or more layers. A change of insulator was 1.31 eV off (root mean square), where 0.5 was allowed and predicting no change gives 1.28. The values were 1.0 eV off, and the worst, one each of TiO₂ and ZnO, 2.5 eV. Three changes of channel on silica were 0.95 eV off, against 0.57. Six conduction edges by internal photoemission were from 0.4 eV too low to 1.4 eV too high. These figures are from before hydrogen was tethered to the anions in the melt. The channel's gap, which the barrier for electrons subtracts, is unchecked, as are the density, the permittivity and the bonds.", "properties": {}}, "caveats": ["By our own rule, a cell is partly crystallised if its cations' strongest Bragg peak is over half a perfect crystal's. Glassy ones have 0.15 to 0.4 of it, and some lie between.", "The hybrid's gaps of these glasses can miss those of real films by about 2 eV either way. Silica's is 9.9 eV against a measured 8.9 (Afanas'ev and Stesmans, 2000)."], "quench_ps": 14.4, "partly_crystallised": false, "density_g_cm3": 4.413, "optical_permittivity_zz": 4.319, "gap_ev": {"r2scan": 4.215, "hse06": 5.347, "dielectric_dependent_pbe0": 5.934, "dielectric_dependent_pbe0_with_vibrations": 5.338}, "cations": {"Sc": {"anions_around": 6.125, "median_bond_angstrom": 2.131}, "Zr": {"anions_around": 6.375, "median_bond_angstrom": 2.119}}, "largest_force_left_ev_angstrom": 0.017, "structure_from_learned_potential": {"lattice_angstrom": [[11.164, 0.0, 0.0], [0.0, 11.164, 0.0], [0.0, 0.0, 11.164]], "sites_fractional": [["O", 0.4842, 0.1414, 0.7], ["O", 0.9699, 0.8877, 0.5465], ["O", 0.6224, 0.368, 0.6207], ["O", 0.0924, 0.5177, 0.936], ["O", 0.6833, 0.5357, 0.4474], ["O", 0.8789, 0.6356, 0.2958], ["Zr", 0.3632, 0.9209, 0.4749], ["Zr", 0.6577, 0.9275, 0.3318], ["Sc", 0.0341, 0.9914, 0.3749], ["O", 0.1984, 0.3332, 0.0844], ["Sc", 0.4864, 0.481, 0.0769], ["O", 0.9737, 0.3486, 0.6746], ["O", 0.6798, 0.5931, 0.7109], ["Zr", 0.7486, 0.5734, 0.896], ["Zr", 0.3261, 0.2152, 0.7448], ["O", 0.6893, 0.7591, 0.892], ["Sc", 0.2251, 0.987, 0.181], ["Zr", 0.1623, 0.5026, 0.1444], ["O", 0.0228, 0.802, 0.3393], ["O", 0.2366, 0.7076, 0.8685], ["Sc", 0.4855, 0.2019, 0.2707], ["Sc", 0.9095, 0.7336, 0.4593], ["Sc", 0.046, 0.9693, 0.9812], ["O", 0.4805, 0.7993, 0.5855], ["O", 0.3963, 0.3798, 0.8042], ["O", 0.3775, 0.0988, 0.4562], ["Sc", 0.0845, 0.9758, 0.6521], ["O", 0.792, 0.4078, 0.2598], ["O", 0.9407, 0.8072, 0.9999], ["O", 0.1114, 0.5572, 0.3184], ["Sc", 0.1333, 0.4098, 0.6037], ["O", 0.8673, 0.1741, 0.1652], ["O", 0.2662, 0.2857, 0.586], ["O", 0.7523, 0.1564, 0.6519], ["Zr", 0.6452, 0.7885, 0.0681], ["O", 0.3895, 0.1407, 0.9101], ["Sc", 0.585, 0.7768, 0.7282], ["O", 0.6404, 0.0315, 0.4808], ["O", 0.0378, 0.946, 0.1676], ["Sc", 0.7143, 0.5709, 0.2584], ["O", 0.8792, 0.0967, 0.4186], ["O", 0.7764, 0.8997, 0.1666], ["O", 0.359, 0.1037, 0.1918], ["Zr", 0.7448, 0.0685, 0.0721], ["Sc", 0.0535, 0.6993, 0.9104], ["Sc", 0.5319, 0.478, 0.7356], ["Sc", 0.326, 0.213, 0.0562], ["O", 0.8248, 0.4191, 0.8447], ["O", 0.7478, 0.6265, 0.0761], ["O", 0.77, 0.842, 0.4398], ["Zr", 0.7715, 0.4719, 0.5841], ["O", 0.6841, 0.157, 0.9221], ["Sc", 0.5195, 0.4352, 0.4189], ["Zr", 0.3018, 0.7231, 0.0483], ["O", 0.7304, 0.8881, 0.7051], ["O", 0.3281, 0.7192, 0.4224], ["O", 0.1072, 0.0985, 0.5138], ["O", 0.603, 0.2726, 0.3965], ["O", 0.3219, 0.5307, 0.0069], ["O", 0.1752, 0.3557, 0.7868], ["O", 0.4824, 0.889, 0.344], ["O", 0.8432, 0.3364, 0.4681], ["Sc", 0.7718, 0.2357, 0.3214], ["Sc", 0.4521, 0.7106, 0.2743], ["O", 0.5856, 0.4959, 0.9241], ["O", 0.2131, 0.9292, 0.3701], ["O", 0.2036, 0.5663, 0.662], ["O", 0.0135, 0.3971, 0.1866], ["O", 0.9498, 0.082, 0.695], ["Zr", 0.2822, 0.8935, 0.8119], ["O", 0.3682, 0.3227, 0.3529], ["Sc", 0.9362, 0.7874, 0.1763], ["Zr", 0.2372, 0.2147, 0.4174], ["O", 0.6498, 0.1015, 0.2353], ["O", 0.9282, 0.5601, 0.5217], ["Zr", 0.9511, 0.4629, 0.3519], ["O", 0.3058, 0.6041, 0.2098], ["O", 0.5318, 0.5264, 0.2552], ["O", 0.4389, 0.5161, 0.554], ["O", 0.427, 0.6271, 0.7629], ["Zr", 0.0005, 0.3816, 0.8545], ["O", 0.9706, 0.2338, 0.9409], ["O", 0.1566, 0.1078, 0.0422], ["Sc", 0.7994, 0.9858, 0.5667], ["O", 0.4829, 0.7061, 0.075], ["Zr", 0.0426, 0.2236, 0.1298], ["O", 0.2345, 0.897, 0.9938], ["O", 0.8662, 0.0112, 0.9306], ["O", 0.0795, 0.3376, 0.446], ["O", 0.461, 0.8939, 0.8182], ["O", 0.5988, 0.9605, 0.021], ["Sc", 0.9538, 0.2091, 0.5479], ["Sc", 0.5998, 0.187, 0.5689], ["Zr", 0.3505, 0.6634, 0.5962], ["Sc", 0.8345, 0.1581, 0.8157], ["O", 0.1221, 0.1458, 0.2791], ["Sc", 0.1881, 0.7275, 0.3091], ["O", 0.4725, 0.3075, 0.1185], ["O", 0.0591, 0.8756, 0.8152], ["O", 0.3084, 0.8232, 0.198], ["O", 0.1158, 0.6839, 0.1008], ["O", 0.6307, 0.7477, 0.2536], ["Zr", 0.2705, 0.513, 0.8327], ["Sc", 0.5377, 0.0588, 0.8681], ["O", 0.2246, 0.0587, 0.7556], ["Sc", 0.8519, 0.8422, 0.8314], ["O", 0.2533, 0.8525, 0.6308], ["O", 0.9024, 0.6639, 0.8208]]}, "structure_after_r2scan": {"lattice_angstrom": [[11.115, 0.128, 0.072], [0.128, 10.875, 0.277], [0.072, 0.277, 11.297]], "sites_fractional": [["O", 0.4432, 0.1407, 0.6806], ["O", 0.979, 0.8803, 0.542], ["O", 0.6615, 0.3265, 0.6596], ["O", 0.1123, 0.5155, 0.9505], ["O", 0.6799, 0.5251, 0.4538], ["O", 0.8752, 0.6378, 0.2949], ["Zr", 0.3628, 0.9194, 0.4752], ["Zr", 0.6646, 0.9261, 0.3286], ["Sc", 0.0432, 0.9938, 0.3895], ["O", 0.2228, 0.337, 0.1215], ["Sc", 0.5069, 0.4939, 0.0789], ["O", 0.956, 0.3538, 0.6759], ["O", 0.6829, 0.569, 0.7135], ["Zr", 0.7407, 0.5468, 0.9015], ["Zr", 0.2993, 0.2205, 0.7537], ["O", 0.6776, 0.728, 0.8871], ["Sc", 0.23, 0.0004, 0.1689], ["Zr", 0.1698, 0.5087, 0.141], ["O", 0.0225, 0.8192, 0.3221], ["O", 0.2325, 0.7218, 0.8629], ["Sc", 0.4834, 0.1971, 0.2783], ["Sc", 0.9175, 0.732, 0.4475], ["Sc", 0.0657, 0.0388, 0.9414], ["O", 0.4797, 0.7938, 0.5852], ["O", 0.3826, 0.371, 0.8171], ["O", 0.3815, 0.1014, 0.4422], ["Sc", 0.0699, 0.9664, 0.6622], ["O", 0.7947, 0.4049, 0.2639], ["O", 0.8734, 0.7696, 0.0019], ["O", 0.1111, 0.5633, 0.3146], ["Sc", 0.115, 0.431, 0.6003], ["O", 0.8727, 0.1823, 0.167], ["O", 0.2496, 0.2938, 0.5874], ["O", 0.6794, 0.0841, 0.7151], ["Zr", 0.6709, 0.7776, 0.0634], ["O", 0.3905, 0.1306, 0.901], ["Sc", 0.5931, 0.7563, 0.7272], ["O", 0.6504, 0.0357, 0.4786], ["O", 0.0401, 0.9685, 0.1129], ["Sc", 0.7097, 0.5676, 0.2697], ["O", 0.8857, 0.0978, 0.4213], ["O", 0.7817, 0.912, 0.1702], ["O", 0.3771, 0.1013, 0.1793], ["Zr", 0.7544, 0.0863, 0.0702], ["Sc", 0.036, 0.7017, 0.9187], ["Sc", 0.5357, 0.4483, 0.7444], ["Sc", 0.3522, 0.2259, 0.048], ["O", 0.8112, 0.3722, 0.8646], ["O", 0.6985, 0.5804, 0.0799], ["O", 0.7716, 0.835, 0.4435], ["Zr", 0.7789, 0.4612, 0.5863], ["O", 0.6637, 0.1776, 0.9363], ["Sc", 0.5072, 0.4336, 0.4113], ["Zr", 0.306, 0.7359, 0.0418], ["O", 0.7511, 0.8459, 0.6986], ["O", 0.3373, 0.7091, 0.4202], ["O", 0.1129, 0.0947, 0.5239], ["O", 0.5976, 0.2721, 0.4065], ["O", 0.3376, 0.5422, 0.0039], ["O", 0.1609, 0.374, 0.778], ["O", 0.4886, 0.8919, 0.3449], ["O", 0.8415, 0.3306, 0.4682], ["Sc", 0.7712, 0.2299, 0.3269], ["Sc", 0.4559, 0.7236, 0.2635], ["O", 0.5799, 0.4664, 0.9162], ["O", 0.2174, 0.9215, 0.3724], ["O", 0.2087, 0.5773, 0.6554], ["O", 0.0136, 0.4086, 0.1791], ["O", 0.9138, 0.0854, 0.6755], ["Zr", 0.2989, 0.9033, 0.8081], ["O", 0.3639, 0.3318, 0.3546], ["Sc", 0.9522, 0.8167, 0.1574], ["Zr", 0.2351, 0.225, 0.4234], ["O", 0.6504, 0.1058, 0.2338], ["O", 0.9397, 0.554, 0.5204], ["Zr", 0.9523, 0.4642, 0.3439], ["O", 0.3048, 0.6153, 0.2032], ["O", 0.5258, 0.5394, 0.2626], ["O", 0.4525, 0.4871, 0.5691], ["O", 0.4327, 0.6149, 0.7612], ["Zr", 0.9926, 0.3999, 0.8563], ["O", 0.0084, 0.2424, 0.954], ["O", 0.1864, 0.1331, 0.0399], ["Sc", 0.7973, 0.9707, 0.5715], ["O", 0.4887, 0.73, 0.0719], ["Zr", 0.0536, 0.2335, 0.1332], ["O", 0.2496, 0.9124, 0.9816], ["O", 0.872, 0.0535, 0.9235], ["O", 0.0765, 0.3415, 0.4444], ["O", 0.475, 0.89, 0.8108], ["O", 0.6629, 0.9443, 0.9697], ["Sc", 0.962, 0.211, 0.5439], ["Sc", 0.5845, 0.1722, 0.5762], ["Zr", 0.367, 0.6459, 0.5916], ["Sc", 0.7895, 0.1948, 0.8027], ["O", 0.129, 0.1389, 0.2823], ["Sc", 0.1939, 0.7307, 0.3091], ["O", 0.4864, 0.3178, 0.1305], ["O", 0.0161, 0.8759, 0.8277], ["O", 0.3067, 0.8322, 0.1929], ["O", 0.107, 0.7056, 0.0902], ["O", 0.6393, 0.7517, 0.2474], ["Zr", 0.2688, 0.5236, 0.8367], ["Sc", 0.5495, 0.0598, 0.8475], ["O", 0.1826, 0.0654, 0.7837], ["Sc", 0.8212, 0.8851, 0.8553], ["O", 0.2501, 0.8788, 0.6353], ["O", 0.9202, 0.5829, 0.8458]]}, "run_times": ["r²SCAN and HSE06 on the channel in our DFT code, 2 runs (3 to 12 atoms): 8 to 30 s each on 16 vCPUs (AMD EPYC, Intel Xeon).", "melt, quench and vibrations of the glass with PET-MAD, 6 runs (108 atoms): 1,836 to 2,384 s each on 4 vCPUs (AMD EPYC).", "r²SCAN relaxation of the glass in our DFT code, 6 runs (108 atoms): 117 to 609 s each on 16 vCPUs (AMD EPYC, Intel Xeon).", "levels of the glass in our DFT code, once with HSE06 and twice with dielectric-dependent PBE0, 6 runs (108 atoms): 247 to 283 s each on 16 vCPUs (AMD EPYC).", "melt and quench of the film with PET-MAD, 16 runs (128 atoms): 1,323 to 2,330 s each on 4 vCPUs (AMD EPYC).", "relaxation of the sheet on the film with PET-MAD and D3, 16 runs (164 atoms): 304 to 668 s each on 4 vCPUs (AMD EPYC).", "r²SCAN+rVV10 relaxation of the stack in our DFT code, 16 runs (164 atoms): 57 to 151 s each on 16 vCPUs (AMD EPYC, Intel Xeon)."]}